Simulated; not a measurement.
{"what": "the Ta 4f and N 1s XPS lines at a defect", "defect": "a vacancy of N", "place": "4.4 Å inside the electrode from interface 1", "stack": "amorphous HfO₂ between TaN(001) electrodes with 4.8 more O per nm²", "series": ["XPS lines: A vacancy of N, in a stack of amorphous HfO₂ between TaN(001) electrodes with 4.8 more O per nm², by its depth"], "model": "The clean cell has 313 atoms and an area of 126 Å², with sides of 11.2 and 11.2 Å. It repeats the electrode and the oxide with no vacuum, so it's a shorted capacitor with two interfaces, whose outer planes of metal are 19.8 Å apart. The electrode is 5 atomic planes of stoichiometric rock-salt TaN(001). It has r²SCAN's lattice. The oxide has 6 O atoms beyond its formula for each interface. So thin a glass lies partly in layers along the electrodes. The learned potential PET-MAD melted the oxide and cooled it over 19 ps to its bulk's density, with springs that kept the electrode whole and the layers from mixing. r²SCAN took the lowest of 3 such stacks, tried 14 local disturbances on it (none of the last round lowered it by over 0.06 eV), and relaxed its atoms and period. It is one model, and a real interface has many structures. A barrier comes from a straight line through the oxide's inner potentials, extended towards the metal, though in a glass they can bend. ", "method": "XPS binding energies by ΔSCF in VASP 6.6.1, with plane waves to 420 eV and PAW potentials, in the meta-GGA r²SCAN, the meta-GGA LAK and the GGA PBEsol, each self-consistent. A binding energy is the total energy with one core electron taken from one atom, less the ground state's, with the atoms held. The valence electrons relax about the hole. The hole is spherical and has no spin, and the other core electrons are frozen, so there are no multiplets, spin–orbit splittings, satellites or widths. The structures were relaxed beforehand in our DFT code's r²SCAN. The runs have the one k-point (¼, ¼, 0), 0.2 eV of Gaussian smearing and no spin. The electron goes to the Fermi level, so the cell stays neutral. The hole's periodic images are removed by this study's own model of a Gaussian charge between grounded plates, with the oxide's calculated optical permittivity. The metal's electrons screen the hole, partly on its own atom, whose gain is counted in the bands within about 1 eV of the Fermi level. Holes are made only in the metal and within about 5.5 Å of it, since in so small a cell a further one and its images can pull the oxide's conduction band down to the Fermi level. The defect has the lowest form that a search found near its site, from starts that were built by rule or proposed by learned potentials. It's named as it was built, and its bonds show what it became. Only a few of the added and near atoms have a hole. Most near ones were picked for a bond to an added atom or for the largest change of their potential in our DFT code, so they aren't typical. The Fermi level sets its charge. Its own images are removed by that model too, with the static permittivity and a charge that is fitted to the far atoms' levels. The PAW files are Hf_sv_GW, N, O and Ta_sv_GW. Where mixing didn't settle, a run went on by direct minimisation, and any error from FEXCP is that first try's.", "known_errors": "Against measurements, this study's HSE06 values (r²SCAN's at metals) were off on average by 0.32 eV (28.4%) in 55 shifts of atoms at interfaces or defects (with the right sign in 50 of the 51 of 0.3 eV or more), 0.33 eV (12.1%) in 16 shifts between layers (with the right sign in 16 of the 16 of 0.3 eV or more) and 0.42 eV (42% of a typical shift of 1 eV) in 38 lines counted from another element's or from a metal's Fermi level. Our marks are 25% with nine right signs in ten for each of the first two groups, and 0.5 eV for the third. By those, the first misses. Without GeO₂'s values, whose miss led us to change Ge's PAW file, the first group was 0.29 eV (26.6%) off, and the first misses. 49 more measured values have no calculated one. A measured peak's assignment to a bonding is itself often inferred, and some were measured on another shell, as Ga's and Ge's 3d. As a test of the frozen core, HSE06's shifts between gas molecules were set against all-electron ΔSCF in PySCF: Ta 4f was, in one shift, 0.02 eV (1%) too small; N 1s was, on average over 5 shifts, 0.07 eV (2%) off. The oxide's binding energies include this model's interface dipole, and are probably too high: against 18 measurements, such stacks' barriers for electrons in our DFT code's HSE06 were 0.8 eV off on average (25%) with oxidised interfaces and 1.3 eV (42%) with stoichiometric ones, mostly too low. In r²SCAN, in two stacks on Ru, a 4 × 4 mesh of k-points lowered the metal's line by 0.12 to 0.13 eV, which can be most of a metal atom's shift, and six of the oxide's by up to 0.06 eV (6% of a shift of 1 eV). In four stacks, twice the area moved eight of the oxide's lines by −0.07 to +0.12 eV. It raised most those whose hole draws part of an electron into the oxide, as happens where the barrier is low. ", "conventions": "A shift is positive where the binding energy is higher, and counts from a layer's mean line in the clean stack: Ta 4f and N 1s from that of the electrode. A mean line is that of the layer's regular inner atoms, with their mean initial state and the mean screening of up to three of them. In the oxide they are those 3 to 5.5 Å from the metal, which screens them more than it would a thick film, and so unevenly that this zero is uncertain by a few tenths of an eV. A shift's initial-state part is that of the core's Kohn–Sham level in the ground state, and its final-state part is the rest, which comes from how the hole is screened. Each binding energy is calculated as a difference from the same line in a gas, and put on an absolute scale by the measured N 1s at 405.56 eV in NH₃ (as given in Huang, J. Chem. Theory Comput., 20, 7990, 2024). A shift uses no measured value. Bader charges are our DFT code's, in r²SCAN, without the hole. Atoms keep their numbers in the clean stack. A depth counts from the plane that divides two layers, which an interface's own atoms can lie on either side of. Added atoms follow the last. A change is an atom's binding energy with the defect, less its own in the clean stack. Places in Å count from the defect's centre, with z across the layers.", "mean_lines_of_the_clean_stack": [{"line": "Ta 4f", "layer": "electrode", "inner_atoms": 13, "of_which_a_hole_counts_in_the_mean": 1, "shift_eV": "the zero", "Ta 4f binding energy from the Fermi level, less that of gaseous TaF₅ from the vacuum, eV": {"r²SCAN": -11.86, "LAK": -11.78, "PBEsol": -11.39}, "standard_deviation_of_their_initial_state_shifts_in_PBEsol_eV": 0.17}, {"line": "N 1s", "layer": "electrode", "inner_atoms": 13, "of_which_a_hole_counts_in_the_mean": 1, "shift_eV": "the zero", "N 1s binding energy from the Fermi level, eV": {"r²SCAN": 398.02, "LAK": 397.97, "PBEsol": 398.3}, "standard_deviation_of_their_initial_state_shifts_in_PBEsol_eV": 0.13}], "the_same_atoms_in_the_clean_stack": [{"atom": "Ta71", "place": "4.4 Å into the electrode from the electrode's outer plane at interface 2", "bonds_angstrom": {"N89": 2.169, "N37": 2.176, "N68": 2.183, "N59": 2.231, "N60": 2.24, "N53": 2.245}, "bader_charge": 2.01, "Ta 4f shift, eV": {"r²SCAN": 0.26, "LAK": 0.26, "PBEsol": 0.24}, "parts_of_PBEsol's_shift_eV": {"initial_state": 0.24, "final_state": 0.0}, "Ta 4f binding energy from the Fermi level, less that of gaseous TaF₅ from the vacuum, eV": {"r²SCAN": -11.6, "LAK": -11.52, "PBEsol": -11.15}}, {"atom": "N46", "place": "2.1 Å into the electrode from the electrode's outer plane at interface 2", "bonds_angstrom": {"Ta24": 2.099, "Ta76": 2.155, "Ta48": 2.203, "Ta52": 2.222, "Ta49": 2.265, "Ta36": 2.267}, "bader_charge": -1.82, "N 1s shift, eV": {"r²SCAN": 0.23, "LAK": 0.24, "PBEsol": 0.22}, "parts_of_PBEsol's_shift_eV": {"initial_state": 0.18, "final_state": 0.04}, "N 1s binding energy from the Fermi level, eV": {"r²SCAN": 398.26, "LAK": 398.21, "PBEsol": 398.52}}], "with_the_defect": [{"place": "4.4 Å into the electrode from the electrode's outer plane at interface 1", "atoms_with_a_hole": [{"atom": "Ta71", "which": "2.1 Å from the defect's centre", "place": "4.5 Å into the electrode from the electrode's outer plane at interface 2", "bonds_angstrom": {"N89": 2.171, "N37": 2.201, "N60": 2.239, "N53": 2.266, "N59": 2.269, "Ta58": 2.848}, "bader_charge": 1.49, "Ta 4f shift, eV": {"r²SCAN": -0.31, "LAK": -0.3, "PBEsol": -0.33}, "parts_of_PBEsol's_shift_eV": {"initial_state": -0.46, "final_state": 0.13}, "Ta 4f binding energy from the Fermi level, less that of gaseous TaF₅ from the vacuum, eV": {"r²SCAN": -12.17, "LAK": -12.08, "PBEsol": -11.72}, "change_eV": {"r²SCAN": -0.57, "LAK": -0.57, "PBEsol": -0.57}, "parts_of_PBEsol's_change_eV": {"initial_state": -0.7, "final_state": 0.13}}, {"atom": "N46", "which": "3.1 Å from the defect's centre", "place": "2.2 Å into the electrode from the electrode's outer plane at interface 2", "bonds_angstrom": {"Ta24": 2.166, "Ta52": 2.18, "Ta48": 2.189, "Ta76": 2.22, "Ta36": 2.255, "Ta49": 2.304}, "bader_charge": -1.83, "N 1s shift, eV": {"r²SCAN": 0.06, "LAK": 0.06, "PBEsol": 0.06}, "parts_of_PBEsol's_shift_eV": {"initial_state": 0.04, "final_state": 0.02}, "N 1s binding energy from the Fermi level, eV": {"r²SCAN": 398.08, "LAK": 398.03, "PBEsol": 398.36}, "change_eV": {"r²SCAN": -0.17, "LAK": -0.18, "PBEsol": -0.16}, "parts_of_PBEsol's_change_eV": {"initial_state": -0.14, "final_state": -0.02}}], "near_atoms_angstrom": {"Ta72": [-0.27, 1.89, -0.14], "Ta76": [-1.85, -0.5, -0.15], "Ta100": [0.1, -0.07, 1.92], "Ta71": [2.1, 0.27, -0.13], "Ta58": [0.52, -2.1, -0.12], "Ta48": [0.12, -0.15, -2.2], "N90": [-0.17, 2.12, 2.02], "N69": [-2.5, 1.62, -0.06], "N98": [-2.11, -0.56, 2.04], "N80": [0.51, -2.24, 2.04], "N89": [2.32, 0.2, 2.02], "N60": [1.85, 2.49, -0.24], "N38": [-0.32, 2.06, -2.34], "N46": [-2.05, -0.37, -2.36], "N56": [-1.66, -2.74, -0.03], "N37": [2.36, 0.18, -2.32], "N53": [2.78, -1.89, -0.17]}, "PBEsol's initial-state changes of the near atoms' lines, with no hole, eV": {"Ta72 4f": -0.65, "Ta76 4f": -0.6, "Ta100 4f": -0.37, "Ta71 4f": -0.7, "Ta58 4f": -0.43, "Ta48 4f": -0.42, "N90 1s": -0.09, "N69 1s": -0.12, "N98 1s": 0.05, "N80 1s": -0.03, "N89 1s": 0.01, "N60 1s": -0.1, "N38 1s": -0.01, "N46 1s": -0.14, "N56 1s": -0.12, "N37 1s": -0.12, "N53 1s": -0.15}}], "agreement_of_the_functionals_on_the_changes": {"margin": 0.1, "all methods": {"on_each_atom's_sign": {"agree": 2, "disagree": 0}, "on_each_pair's_order": {"agree": 1, "disagree": 0}}, "LAK against r²SCAN": {"on_each_atom's_sign": {"agree": 2, "disagree": 0}, "on_each_pair's_order": {"agree": 1, "disagree": 0}, "mean_difference": -0.005, "mean_absolute_difference_as_percent_of_the_mean_size": 1.4, "mean_absolute_difference_in_changes_between_atoms_as_percent_of_their_mean_size": 2.5}, "PBEsol against r²SCAN": {"on_each_atom's_sign": {"agree": 2, "disagree": 0}, "on_each_pair's_order": {"agree": 1, "disagree": 0}, "mean_difference": 0.005, "mean_absolute_difference_as_percent_of_the_mean_size": 1.4, "mean_absolute_difference_in_changes_between_atoms_as_percent_of_their_mean_size": 2.5}}, "median minutes for one hole on 32 CPUs, with each functional starting from the last one's orbitals": {"PBEsol": 12.2, "r²SCAN": 13.3, "LAK": 11.4}, "run_times": ["single points of the ground state in VASP, in PBEsol, then r²SCAN, then LAK, 2 runs (312 to 313 atoms): 1,633 to 2,441 s each on 32 vCPUs (AMD EPYC, Intel Xeon).", "single points with a core hole in VASP, in PBEsol, then r²SCAN, then LAK, 6 runs (312 to 313 atoms): 1,295 to 3,414 s each on 32 vCPUs (AMD EPYC, Intel Xeon)."]}